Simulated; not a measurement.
{"formula": "C13H6S12", "space_group": "P-1", "property": "refractive index and optical absorption", "method": {"name": "r²SCAN+rVV10 by independent particles, moved to HSE06's gap, without excitons, local fields, phonons or spin–orbit coupling", "program": "dft", "known_error": "In our tests on three crystals of molecules or rare-gas atoms the refractive index was 6 to 9% too high, partly because their relaxed cells are denser than the measured ones."}, "notes": ["Local fields, which are strong in a molecule or a molecular ion, would lower the index most along its bonds, and can halve the birefringence.", "The onsets rest on HSE06's gap, which is too narrow in such crystals, and leave out excitons, which lower a real edge and so take back much of that error, or reverse it. In our two tests, that gap lay 0.3 and 0.4 eV above the measured edge of absorption.", "Coordinates of k are in the reciprocal axes of the conventional cell."], "caution": "Some of these results are doubtful; see the notes after them.", "values": {"refractive_index_at_long_wavelengths": 2.15, "electronic_permittivity": 4.63, "refractive_index_at_589_nm": 2.38, "refractive_index_at_589_nm_by_polarisation": {"at 36° from b": 1.88, "at 11° from a": 2.49, "at 41° from c": 2.69}, "birefringence_at_long_wavelengths": 0.616, "birefringence_at_589_nm": 0.816, "abbe_number": null, "onset_of_direct_absorption_at_1_per_μm_eV": 2.09, "onset_above_band_gap_eV": 0.32, "onset_of_direct_absorption_at_10_per_μm_eV": 2.91, "direct_absorption_at_589_nm_per_μm": 1.2, "efficiency_of_an_ideal_solar_cell_0.5_μm_thick_by_direct_absorption_percent": 16.1}, "structure": {"cell": {"a": 6.383, "b": 9.222, "c": 17.008, "alpha": 83.24, "beta": 81.9, "gamma": 69.68}, "sites": [["C", "2i", 0.033, 0.1347, 0.226], ["C", "2i", 0.036, 0.8819, 0.4243], ["C", "2i", 0.0702, 0.9797, 0.3619], ["C", "2i", 0.0813, 0.4943, 0.3588], ["C", "2i", 0.0873, 0.6675, 0.5371], ["C", "2i", 0.0928, 0.3604, 0.1052], ["C", "2i", 0.0977, 0.7372, 0.16], ["C", "2i", 0.1174, 0.5913, 0.2963], ["C", "2i", 0.1341, 0.2789, 0.4705], ["C", "2i", 0.2562, 0.0774, 0.2338], ["C", "2i", 0.2903, 0.8618, 0.044], ["C", "2i", 0.2999, 0.3261, 0.147], ["C", "2i", 0.3162, 0.6875, 0.1727], ["H", "2i", -0.0137, 0.4812, 0.1114], ["H", "2i", 0.1355, 0.3413, 0.042], ["H", "2i", 0.2595, 0.3717, 0.2056], ["H", "2i", 0.2645, 0.9718, 0.0685], ["H", "2i", 0.3374, 0.8689, 0.98], ["H", "2i", 0.4163, 0.3776, 0.1113], ["S", "2i", 0.0321, 0.8156, 0.0642], ["S", "2i", 0.0852, 0.7592, 0.8578], ["S", "2i", 0.096, 0.2854, 0.7602], ["S", "2i", 0.1479, 0.8893, 0.6893], ["S", "2i", 0.1876, 0.5112, 0.6056], ["S", "2i", 0.234, 0.1219, 0.5388], ["S", "2i", 0.2575, 0.7579, 0.4772], ["S", "2i", 0.3043, 0.3685, 0.4102], ["S", "2i", 0.3354, 0.9927, 0.3277], ["S", "2i", 0.3859, 0.6047, 0.2668], ["S", "2i", 0.4548, 0.1187, 0.1628], ["S", "2i", 0.49, 0.2909, 0.9072]], "relaxed_in": "r²SCAN+rVV10", "starting_structure": "a measured one from the Crystallography Open Database"}, "ground_state": {"method": "r²SCAN+rVV10", "program": "dft", "energy_above_hull_meV_per_atom": 301, "magnetic_order": "none"}, "notes_on_the_results": {"notes": ["Every transition is moved up by 0.76 eV, which makes the least direct gap 2.05 eV, as in HSE06. The band gap in HSE06 is 1.77 eV, and without phonons nothing is absorbed between the two.", "The transition across r²SCAN+rVV10's least direct gap, at a point near k = (0.32, 0.15, 0.14), is forbidden or nearly so: its Kane energy 2|p|²/m is under 0.01 eV. No transition at that point up to 3.0 eV higher has a mean Kane energy of 1 eV.", "Some polarisation reaches 1 per μm at 2.07 eV, and at 2.30 eV all of them do, a spread of 0.22 eV. The first polarisation lies at 31° from b and the last at 40° from c, 87° apart.", "Up to 9 eV, the mean ε₂, smoothed by 0.1 eV, has peaks of 2.9 at 3.8 eV and 3.5 at 5.5 eV.", "Light of 589 nm lies above the direct gap, so the index there is the real part of a complex one, which we haven't tested and which can change fast with the wavelength. The mean index rises by 0.1347 from 656 to 486 nm, for an Abbe number of 10.2, which doesn't count, since the crystal absorbs at or near those wavelengths.", "Sunlight (AM1.5G) offers 20.3 mA/cm² above the band gap of 1.77 eV, of which a film 500 nm thick on a mirror, with no reflection at its front, absorbs 12.0 by direct transitions. With only the radiative loss of a perfect absorber with that gap, a film's efficiency would be 16.1%.", "The remaining notes are on the crystal's structure and ground state.", "In our tests on crystals of molecules, so narrow a gap in r²SCAN+rVV10 was typically 25 to 40% narrower than HSE06's, which may itself be too narrow."]}, "run_times": {"this_property": ["HSE06 single point with band energies (62 atoms, 6 k-points, bands at 7 k-points): 48 s on 32 vCPUs (Intel Xeon).", "r²SCAN+rVV10 single point with independent-particle optics (62 atoms, 40 k-points, 20-point k-mesh for the optics, 323 bands, k·p interpolation between the k-points): 82 s on 16 vCPUs (Intel Xeon).", "r²SCAN+rVV10 single point with independent-particle optics (62 atoms, 40 k-points, 1 k-point for the optics, 80 empty bands): 73 s on 16 vCPUs (Intel Xeon).", "Together these used 67 vCPU-minutes."]}}